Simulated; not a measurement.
{"formula": "CoSbSe", "space_group": "Pmn2_1", "property": "band gap", "method": {"name": "HSE06, without phonons or spin–orbit coupling, but for the values that name the coupling", "program": "dft", "known_error": "In our tests on eight compounds of Cr, Fe, Co or Ni without moments, HSE06's gap was always wider than the measured one, by 0.5 to 2.3 eV, about as much as it lay above plain r²SCAN's."}, "notes": ["If this gap lies between the filled and the empty d levels of Co, HSE06 may overstate it, since in pyrite it sets such levels over 1 eV farther apart than GW does (Zhang and Jiang, 2021, Front. Chem. 9, 747972).", "HSE06's band edges were sought on its k-mesh, at points where the ground state's bands lie at or near their edges, and where its own levels pointed to a narrower gap. So a place that symmetry doesn't fix is usually taken from those bands, and is only rough.", "The change that spin–orbit coupling makes to the gap is from HSE06 made self-consistent with it.", "Coordinates of k are in the reciprocal axes of the conventional cell."], "values": {"band_gap_eV": 0.26, "gap_type": "indirect", "valence_top_at": "near k = (0, 0.32, 0)", "conduction_bottom_at": "zone-boundary point k = (0.5, 0, 0.5)", "least_direct_gap_eV": 0.73, "least_direct_gap_at": "Γ", "band_gap_with_spin_orbit_eV": 0.21, "least_direct_gap_with_spin_orbit_eV": 0.76}, "structure": {"cell": {"a": 3.717, "b": 5.009, "c": 5.981}, "sites": [["Co", "2a", 0, 0.2342, 0], ["Sb", "2a", 0, 0.4699, 0.3668], ["Se", "2a", 0, 0.0393, 0.6338]], "relaxed_in": "r²SCAN", "starting_structure": "a calculated one from the Open Quantum Materials Database"}, "ground_state": {"method": "r²SCAN", "program": "dft", "energy_above_hull_meV_per_atom": 0, "band_gap_eV": 0.0, "band_gap_with_spin_orbit_eV": 0.0, "magnetic_order": "none"}, "run_times": {"this_property": ["HSE06 single point with band energies, 2 runs (6 atoms, 180 k-points): 37 s (bands at 6 k-points) and 49 s (bands at 5 k-points) on 16 vCPUs (AMD EPYC).", "HSE06 single point (6 atoms, 180 k-points): 50 s on 16 vCPUs (AMD EPYC).", "HSE06+SOC single point with band energies, 2 runs (6 atoms, 180 k-points): 4.0 min (bands at 2 k-points) and 6.1 min (bands at 5 k-points) on 16 vCPUs (AMD EPYC).", "Together these used 3.3 vCPU-hours."]}}